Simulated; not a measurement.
{"material": "In₀.₁₈₇₅Ga₀.₈₁₂₅P/Ge on Ge(110)", "family": "junctions between semiconductors of different families", "design": {"substrate": "Ge", "face": "110", "first": "In0.1875Ga0.8125P", "second": "Ge"}, "junction": "In₀.₁₈₇₅Ga₀.₈₁₂₅P/Ge on Ge(110)", "substrate": "Ge", "face": "110", "method": "VASP. Each layer is strained to the substrate's lattice and relaxed in r²SCAN+rVV10. Its band edges are HSE06's, plus the shift that spin–orbit coupling gives the valence edge in r²SCAN. A superlattice of the two, relaxed in r²SCAN, lines them up. An alloy's conduction edge is the centre of its lowest unfolded valley. Its valence edge comes from the centre of its cell's three top levels, split again by the standard three-band formula, with its parents' calculated splitting under this strain and the cell's own strength of spin–orbit coupling.", "check_against_measurements": {"summary": "Against 14 measured junctions between families, the barrier for holes missed by 0.38 eV on average and by up to 0.75. Ten have germanium or its tin alloy as one side, six of them from one laboratory, and all ten steps came out too large in size. Only two join a III–V to a II–VI, and both came out about 0.2 eV too small. The other two, with silicon and copper chloride, came out 0.6 eV too small, and silicon-rich layers were left out of these rules after that was seen. Ten were measured on (001), where the offset depends on the interface's make-up, and all were calculated on (110). Barriers for electrons missed by 0.34 on average, their changes were no better than predicting none, and the gaps weren't scored.", "properties": {"barrier for holes": {"bar": "missed, with values 0.38 eV off on average against a bar of 0.34, though its error in a change is 0.17 where predicting no change has 0.49", "least_change_taken_as_resolved": "0.65 eV"}}, "failed": {"barrier for electrons": "an error in a change of 0.34 eV, against a bar of 0.17 and 0.33 for predicting no change"}}, "limits": "The atoms are at rest and the interfaces abrupt. Each layer is taken as coherent and uniform, whether or not it could be grown so. This method's gaps are mostly too small, by up to about 0.3 eV in cubic III–V compounds, 0.5 in cubic II–VI ones and 0.9 in ZnO, so it can close a narrow gap that is really open. Real interfaces between families mix and dope each other, which is left out. Against the centre of the top levels in cells of 256 atoms, in r²SCAN without spin–orbit coupling, an alloy's valence edge was mostly within 0.04 eV, but up to 0.12 too low in alloys of very unlike anions, whose highest, partly localised level lay up to 0.18 above it. The small cell also mixes the valleys, so the conduction edge can lie 0.3 eV above the cell's lowest level, and is then uncertain by about 0.1.", "definition": "A barrier is the step in energy that a carrier meets in passing from the first layer into the second, as the mean of the superlattice's two interfaces. For electrons it is the second layer's conduction edge less the first's, and for holes the first layer's valence edge less the second's.", "barriers_eV": {"HSE06": {"electrons": -0.269, "holes": -0.839}, "HSE06 with spin–orbit coupling": {"electrons": -0.269, "holes": -0.93}}, "alignment_as_calculated": "of type I, with both carriers in the second layer, though its smaller barrier is near enough to zero for the method's error to change the type", "first_layer": {"material": "In0.1875Ga0.8125P", "cell": "one special quasirandom structure of 32 atoms", "unstrained_a_by_Vegards_law_A": 5.519, "mean_strain_in_plane_percent": 2.37, "strain_along_growth_axis_percent": -1.13, "mean_tensile_stress_in_plane_GPa": 4.1, "mean_bond_lengths_A": {"Ga–P": 2.394, "In–P": 2.533}, "band_gap_eV": {"HSE06": 1.92, "HSE06 with spin–orbit coupling": 1.915}, "HSE06_valleys_above_conduction_edge_eV": {"Γ": [0.0], "L": [0.01, 0.01, 0.34, 0.34], "X": [0.21, 0.21, 0.13], "Δ": [0.2, 0.2, 0.18]}, "splitting_of_top_two_valence_bands_from_its_parents_under_this_strain_eV": 0.227, "small_cells_own_highest_level_above_the_valence_edge_eV": -0.0, "structure_before_relaxing": {"cell_A": [[7.99, 0.0, 0.0], [0.0, 11.3, 0.0], [0.0, 0.0, 7.696]], "symbols": ["In", "P", "Ga", "P", "Ga", "P", "Ga", "P", "In", "P", "Ga", "P", "Ga", "P", "Ga", "P", "Ga", "P", "Ga", "P", "Ga", "P", "Ga", "P", "In", "P", "Ga", "P", "Ga", "P", "Ga", "P"], "positions_A": [[0.0, 0.0, 0.962], [0.0, 1.412, 2.886], [1.998, 2.825, 2.886], [1.998, 4.238, 0.962], [0.0, 0.0, 4.81], [0.0, 1.412, 6.734], [1.998, 2.825, 6.734], [1.998, 4.238, 4.81], [0.0, 5.65, 0.962], [0.0, 7.062, 2.886], [1.998, 8.475, 2.886], [1.998, 9.888, 0.962], [0.0, 5.65, 4.81], [0.0, 7.062, 6.734], [1.998, 8.475, 6.734], [1.998, 9.888, 4.81], [3.995, 0.0, 0.962], [3.995, 1.412, 2.886], [5.993, 2.825, 2.886], [5.993, 4.238, 0.962], [3.995, 0.0, 4.81], [3.995, 1.412, 6.734], [5.993, 2.825, 6.734], [5.993, 4.238, 4.81], [3.995, 5.65, 0.962], [3.995, 7.062, 2.886], [5.993, 8.475, 2.886], [5.993, 9.888, 0.962], [3.995, 5.65, 4.81], [3.995, 7.062, 6.734], [5.993, 8.475, 6.734], [5.993, 9.888, 4.81]]}, "structure_after_relaxing": {"cell_A": [[7.99, 0.0, 0.0], [0.0, 11.3, 0.0], [0.0, 0.0, 7.717]], "symbols": ["In", "P", "Ga", "P", "Ga", "P", "Ga", "P", "In", "P", "Ga", "P", "Ga", "P", "Ga", "P", "Ga", "P", "Ga", "P", "Ga", "P", "Ga", "P", "In", "P", "Ga", "P", "Ga", "P", "Ga", "P"], "positions_A": [[-0.0, -0.024, 0.965], [0.0, 1.481, 2.995], [2.011, 2.787, 2.946], [1.999, 4.071, 0.965], [0.0, 0.002, 4.823], [-0.0, 1.481, 6.651], [2.011, 2.787, 6.701], [2.011, 4.275, 4.823], [-0.0, 5.624, 0.965], [-0.0, 7.161, 2.977], [2.014, 8.493, 2.942], [2.091, 9.819, 0.965], [0.0, 5.663, 4.823], [0.0, 7.161, 6.669], [2.014, 8.493, 6.704], [1.995, 9.947, 4.823], [3.995, -0.021, 0.965], [3.995, 1.396, 2.911], [5.979, 2.787, 2.946], [5.992, 4.071, 0.965], [3.995, -0.012, 4.823], [3.995, 1.396, 6.735], [5.979, 2.787, 6.7], [5.979, 4.275, 4.823], [3.995, 5.625, 0.965], [3.995, 7.137, 2.993], [5.976, 8.493, 2.942], [5.899, 9.819, 0.965], [3.995, 5.652, 4.823], [3.995, 7.137, 6.654], [5.976, 8.493, 6.704], [5.995, 9.947, 4.823]]}}, "second_layer": {"material": "Ge", "cell": "four atoms", "unstrained_a_by_Vegards_law_A": 5.65, "mean_strain_in_plane_percent": 0.0, "strain_along_growth_axis_percent": -0.0, "mean_tensile_stress_in_plane_GPa": -0.1, "mean_bond_lengths_A": {"Ge–Ge": 2.447}, "band_gap_eV": {"HSE06": 0.812, "HSE06 with spin–orbit coupling": 0.716}, "HSE06_valleys_above_conduction_edge_eV": {"L": [-0.0, -0.0, 0.0, 0.0], "Γ": [0.09], "Δ": [0.24, 0.24, 0.24], "X": [0.44, 0.44, 0.44]}, "r2SCAN_splitting_of_top_two_valence_bands_eV": 0.0, "structure_before_relaxing": {"cell_A": [[3.995, 0.0, 0.0], [0.0, 5.65, 0.0], [0.0, 0.0, 3.995]], "symbols": ["Ge", "Ge", "Ge", "Ge"], "positions_A": [[0.0, 0.0, 0.999], [0.0, 1.412, 2.996], [1.998, 2.825, 2.996], [1.998, 4.238, 0.999]]}, "structure_after_relaxing": {"cell_A": [[3.995, 0.0, 0.0], [0.0, 5.65, 0.0], [0.0, 0.0, 3.995]], "symbols": ["Ge", "Ge", "Ge", "Ge"], "positions_A": [[0.0, 0.0, 0.999], [0.0, 1.412, 2.996], [1.998, 2.825, 2.996], [1.998, 4.238, 0.999]]}}, "superlattice_before_relaxing": {"cell_A": [[7.99, 0.0, 0.0], [0.0, 11.3, 0.0], [0.0, 0.0, 31.414]], "symbols": ["In", "P", "Ga", "P", "Ga", "P", "Ga", "P", "In", "P", "Ga", "P", "Ga", "P", "Ga", "P", "Ga", "P", "Ga", "P", "Ga", "P", "Ga", "P", "In", "P", "Ga", "P", "Ga", "P", "Ga", "P", "In", "P", "Ga", "P", "Ga", "P", "Ga", "P", "In", "P", "Ga", "P", "Ga", "P", "Ga", "P", "Ga", "P", "Ga", "P", "Ga", "P", "Ga", "P", "In", "P", "Ga", "P", "Ga", "P", "Ga", "P", "Ge", "Ge", "Ge", "Ge", "Ge", "Ge", "Ge", "Ge", "Ge", "Ge", "Ge", "Ge", "Ge", "Ge", "Ge", "Ge", "Ge", "Ge", "Ge", "Ge", "Ge", "Ge", "Ge", "Ge", "Ge", "Ge", "Ge", "Ge", "Ge", "Ge", "Ge", "Ge", "Ge", "Ge", "Ge", "Ge", "Ge", "Ge", "Ge", "Ge", "Ge", "Ge", "Ge", "Ge", "Ge", "Ge", "Ge", "Ge", "Ge", "Ge", "Ge", "Ge", "Ge", "Ge", "Ge", "Ge", "Ge", "Ge", "Ge", "Ge", "Ge", "Ge", "Ge", "Ge"], "positions_A": [[7.99, 11.276, 0.965], [0.0, 1.481, 2.995], [2.011, 2.787, 2.946], [1.999, 4.071, 0.965], [0.0, 0.002, 4.823], [7.99, 1.481, 6.651], [2.011, 2.787, 6.701], [2.011, 4.275, 4.823], [7.99, 5.624, 0.965], [7.99, 7.161, 2.977], [2.014, 8.493, 2.942], [2.091, 9.819, 0.965], [0.0, 5.663, 4.823], [0.0, 7.161, 6.669], [2.014, 8.493, 6.704], [1.995, 9.947, 4.823], [3.995, 11.279, 0.965], [3.995, 1.396, 2.911], [5.979, 2.787, 2.946], [5.992, 4.071, 0.965], [3.995, 11.288, 4.823], [3.995, 1.396, 6.735], [5.979, 2.787, 6.7], [5.979, 4.275, 4.823], [3.995, 5.625, 0.965], [3.995, 7.137, 2.993], [5.976, 8.493, 2.942], [5.899, 9.819, 0.965], [3.995, 5.652, 4.823], [3.995, 7.137, 6.654], [5.976, 8.493, 6.704], [5.995, 9.947, 4.823], [7.99, 11.276, 8.682], [0.0, 1.481, 10.712], [2.011, 2.787, 10.663], [1.999, 4.071, 8.682], [0.0, 0.002, 12.54], [7.99, 1.481, 14.368], [2.011, 2.787, 14.417], [2.011, 4.275, 12.54], [7.99, 5.624, 8.682], [7.99, 7.161, 10.694], [2.014, 8.493, 10.659], [2.091, 9.819, 8.682], [0.0, 5.663, 12.54], [0.0, 7.161, 14.386], [2.014, 8.493, 14.421], [1.995, 9.947, 12.54], [3.995, 11.279, 8.682], [3.995, 1.396, 10.628], [5.979, 2.787, 10.663], [5.992, 4.071, 8.682], [3.995, 11.288, 12.54], [3.995, 1.396, 14.452], [5.979, 2.787, 14.417], [5.979, 4.275, 12.54], [3.995, 5.625, 8.682], [3.995, 7.137, 10.71], [5.976, 8.493, 10.659], [5.899, 9.819, 8.682], [3.995, 5.652, 12.54], [3.995, 7.137, 14.37], [5.976, 8.493, 14.421], [5.995, 9.947, 12.54], [7.99, 0.0, 16.433], [7.99, 1.412, 18.43], [1.998, 2.825, 18.43], [1.998, 4.238, 16.433], [7.99, 0.0, 20.428], [7.99, 1.412, 22.425], [1.998, 2.825, 22.425], [1.998, 4.238, 20.428], [7.99, 0.0, 24.423], [7.99, 1.412, 26.421], [1.998, 2.825, 26.421], [1.998, 4.238, 24.423], [7.99, 0.0, 28.418], [7.99, 1.412, 30.416], [1.998, 2.825, 30.416], [1.998, 4.238, 28.418], [7.99, 5.65, 16.433], [7.99, 7.062, 18.43], [1.998, 8.475, 18.43], [1.998, 9.888, 16.433], [7.99, 5.65, 20.428], [7.99, 7.062, 22.425], [1.998, 8.475, 22.425], [1.998, 9.888, 20.428], [7.99, 5.65, 24.423], [7.99, 7.062, 26.421], [1.998, 8.475, 26.421], [1.998, 9.888, 24.423], [7.99, 5.65, 28.418], [7.99, 7.062, 30.416], [1.998, 8.475, 30.416], [1.998, 9.888, 28.418], [3.995, 0.0, 16.433], [3.995, 1.412, 18.43], [5.993, 2.825, 18.43], [5.993, 4.238, 16.433], [3.995, 0.0, 20.428], [3.995, 1.412, 22.425], [5.993, 2.825, 22.425], [5.993, 4.238, 20.428], [3.995, 0.0, 24.423], [3.995, 1.412, 26.421], [5.993, 2.825, 26.421], [5.993, 4.238, 24.423], [3.995, 0.0, 28.418], [3.995, 1.412, 30.416], [5.993, 2.825, 30.416], [5.993, 4.238, 28.418], [3.995, 5.65, 16.433], [3.995, 7.062, 18.43], [5.993, 8.475, 18.43], [5.993, 9.888, 16.433], [3.995, 5.65, 20.428], [3.995, 7.062, 22.425], [5.993, 8.475, 22.425], [5.993, 9.888, 20.428], [3.995, 5.65, 24.423], [3.995, 7.062, 26.421], [5.993, 8.475, 26.421], [5.993, 9.888, 24.423], [3.995, 5.65, 28.418], [3.995, 7.062, 30.416], [5.993, 8.475, 30.416], [5.993, 9.888, 28.418]]}, "superlattice_after_relaxing": {"cell_A": [[7.99, 0.0, 0.0], [0.0, 11.3, 0.0], [0.0, 0.0, 31.414]], "symbols": ["In", "P", "Ga", "P", "Ga", "P", "Ga", "P", "In", "P", "Ga", "P", "Ga", "P", "Ga", "P", "Ga", "P", "Ga", "P", "Ga", "P", "Ga", "P", "In", "P", "Ga", "P", "Ga", "P", "Ga", "P", "In", "P", "Ga", "P", "Ga", "P", "Ga", "P", "In", "P", "Ga", "P", "Ga", "P", "Ga", "P", "Ga", "P", "Ga", "P", "Ga", "P", "Ga", "P", "In", "P", "Ga", "P", "Ga", "P", "Ga", "P", "Ge", "Ge", "Ge", "Ge", "Ge", "Ge", "Ge", "Ge", "Ge", "Ge", "Ge", "Ge", "Ge", "Ge", "Ge", "Ge", "Ge", "Ge", "Ge", "Ge", "Ge", "Ge", "Ge", "Ge", "Ge", "Ge", "Ge", "Ge", "Ge", "Ge", "Ge", "Ge", "Ge", "Ge", "Ge", "Ge", "Ge", "Ge", "Ge", "Ge", "Ge", "Ge", "Ge", "Ge", "Ge", "Ge", "Ge", "Ge", "Ge", "Ge", "Ge", "Ge", "Ge", "Ge", "Ge", "Ge", "Ge", "Ge", "Ge", "Ge", "Ge", "Ge", "Ge", "Ge"], "positions_A": [[7.99, 11.217, 0.977], [0.0, 1.371, 3.047], [2.01, 2.666, 2.982], [1.998, 4.005, 1.026], [0.0, -0.108, 4.868], [7.99, 1.372, 6.697], [2.01, 2.681, 6.721], [2.01, 4.171, 4.847], [7.99, 5.563, 0.984], [7.99, 7.052, 3.032], [2.014, 8.369, 2.977], [2.089, 9.752, 1.027], [0.0, 5.555, 4.868], [0.0, 7.054, 6.713], [2.014, 8.385, 6.727], [1.997, 9.841, 4.847], [3.995, 11.205, 1.014], [3.995, 1.291, 2.971], [5.98, 2.666, 2.982], [5.993, 4.005, 1.026], [3.995, 11.182, 4.87], [3.995, 1.293, 6.774], [5.98, 2.681, 6.721], [5.981, 4.171, 4.847], [3.995, 5.564, 0.976], [3.995, 7.026, 3.043], [5.976, 8.37, 2.977], [5.902, 9.752, 1.027], [3.995, 5.541, 4.868], [3.995, 7.027, 6.7], [5.976, 8.385, 6.727], [5.993, 9.841, 4.847], [7.99, 11.172, 8.734], [0.0, 1.372, 10.777], [2.012, 2.675, 10.667], [1.998, 3.968, 8.697], [-0.0, -0.117, 12.608], [7.99, 1.382, 14.454], [1.997, 2.759, 14.442], [2.004, 4.167, 12.52], [7.99, 5.523, 8.731], [7.99, 7.067, 10.746], [2.015, 8.393, 10.671], [2.092, 9.715, 8.697], [-0.0, 5.536, 12.569], [-0.0, 7.015, 14.44], [1.996, 8.396, 14.447], [1.997, 9.831, 12.55], [3.995, 11.171, 8.71], [3.995, 1.285, 10.652], [5.978, 2.675, 10.667], [5.993, 3.968, 8.697], [3.995, 11.179, 12.566], [3.995, 1.384, 14.422], [5.993, 2.759, 14.442], [5.986, 4.167, 12.52], [3.995, 5.522, 8.736], [3.995, 7.037, 10.772], [5.975, 8.393, 10.671], [5.898, 9.715, 8.697], [3.995, 5.53, 12.596], [3.995, 7.022, 14.451], [5.994, 8.396, 14.447], [5.993, 9.831, 12.55], [7.99, 0.065, 16.408], [7.99, 1.527, 18.381], [1.998, 2.945, 18.403], [1.999, 4.282, 16.36], [7.99, 0.109, 20.378], [7.99, 1.521, 22.374], [1.998, 2.933, 22.408], [1.998, 4.344, 20.408], [7.99, 0.113, 24.369], [7.99, 1.532, 26.354], [1.995, 2.946, 26.421], [1.998, 4.349, 24.408], [7.99, 0.122, 28.335], [7.99, 1.483, 30.335], [2.02, 2.845, 30.396], [2.007, 4.357, 28.44], [7.99, 5.712, 16.406], [7.99, 7.179, 18.378], [1.999, 8.599, 18.404], [1.997, 9.931, 16.357], [7.99, 5.76, 20.379], [7.99, 7.174, 22.379], [1.998, 8.587, 22.409], [1.997, 9.995, 20.409], [7.99, 5.759, 24.373], [7.99, 7.158, 26.373], [1.994, 8.579, 26.416], [1.996, 9.997, 24.414], [7.99, 5.774, 28.385], [7.99, 7.178, 30.376], [2.017, 8.566, 30.393], [1.999, 10.018, 28.409], [3.995, 0.065, 16.387], [3.995, 1.524, 18.373], [5.992, 2.945, 18.403], [5.992, 4.282, 16.36], [3.995, 0.109, 20.379], [3.995, 1.518, 22.385], [5.992, 2.933, 22.408], [5.992, 4.344, 20.408], [3.995, 0.113, 24.393], [3.995, 1.536, 26.388], [5.995, 2.946, 26.421], [5.992, 4.348, 24.408], [3.995, 0.122, 28.377], [3.995, 1.391, 30.456], [5.971, 2.845, 30.396], [5.984, 4.357, 28.44], [3.995, 5.714, 16.411], [3.995, 7.178, 18.382], [5.992, 8.599, 18.404], [5.994, 9.931, 16.357], [3.995, 5.759, 20.378], [3.995, 7.174, 22.373], [5.992, 8.587, 22.409], [5.993, 9.995, 20.409], [3.995, 5.761, 24.365], [3.995, 7.173, 26.353], [5.996, 8.579, 26.417], [5.994, 9.997, 24.414], [3.995, 5.775, 28.343], [3.995, 7.144, 30.34], [5.973, 8.566, 30.393], [5.992, 10.018, 28.409]]}, "run_times": ["r²SCAN+rVV10 relaxation of a strained layer in VASP, 2 runs (4 to 32 atoms): 65 to 1,312 s each on 16 vCPUs (AMD EPYC, Intel Xeon).", "r²SCAN and HSE06 levels of a strained layer in VASP, 2 runs (4 to 32 atoms): 246 to 1,632 s each on 16 vCPUs (AMD EPYC, Intel Xeon).", "r²SCAN levels of a strained layer, without and with spin–orbit coupling, in VASP, 2 runs (4 to 32 atoms): 62 to 751 s each on 16 vCPUs (AMD EPYC, Intel Xeon).", "r²SCAN relaxation of the superlattice in VASP (128 atoms): 1,719 s on 60 vCPUs (Intel Xeon)."]}